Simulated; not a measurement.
{"formula": "AgSb2F11", "space_group": "I4/mcm", "property": "spin–orbit splittings at the band edges", "method": {"name": "r²SCAN with spin–orbit coupling", "program": "dft", "known_error": "In our tests on 11 semiconductors with no atom heavier than tellurium, r²SCAN's split-off energies were typically 5% under the measured ones (in Carrier and Wei, arXiv:cond-mat/0403409), while its gaps are usually too narrow, and its spin splittings have had only one test against measurement (Sakano et al., arXiv:1205.3005)."}, "notes": ["The bands, and so the gap, were made self-consistent with spin–orbit coupling, with no atom moved.", "The crystal has an inversion, which with time reversal keeps every level twofold, so no band's spins are split.", "Coordinates of k are in the reciprocal axes of the conventional cell.", "The remaining notes are on the crystal's structure and ground state.", "r²SCAN puts Cu's and Ag's filled d levels too high, so such a compound's gap is typically 1 to 2 eV too narrow, and can close.", "With spin–orbit coupling a gap in r²SCAN is usually too narrow, so it needn't be nearer the real one than the gap without."], "values": {"r²SCAN_gap_without_the_coupling_eV": 2.25, "r²SCAN_gap_with_the_coupling_eV": 2.1, "valence_top_at": "zone-boundary point k = (0, 0, 1)", "conduction_bottom_at": "Γ", "valence_spin_splitting_meV": 0, "valence_spin_splitting_coefficient_α_eV_Å": 0, "conduction_spin_splitting_meV": 0, "conduction_spin_splitting_coefficient_α_eV_Å": 0}, "structure": {"cell": {"a": 9.122, "c": 10.527}, "sites": [["Ag", "4a", 0, 0, 0.25], ["Sb", "8h", 0.1594, 0.6594, 0], ["F", "4d", 0, 0.5, 0], ["F", "8h", 0.3032, 0.8032, 0], ["F", "32m", 0.0519, 0.2428, 0.3728]], "relaxed_in": "r²SCAN", "starting_structure": "a calculated one from the Alexandria database"}, "ground_state": {"method": "r²SCAN", "program": "dft", "energy_above_hull_meV_per_atom": 18, "magnetic_order": "none"}, "notes_on_the_results": {"notes": ["Without the coupling, neither edge is a threefold level that lies clear of the other bands, so no split-off energy is given."]}, "run_times": {"this_property": ["r²SCAN+SOC single point with band energies (28 atoms, 3×3×3 k-mesh, with a search for the band edges over many further k-points): 21 s on 16 vCPUs (AMD EPYC)."]}}